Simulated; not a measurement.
{"formula": "La6Cu2C", "space_group": "P2_1/c", "property": "electric field gradients and quadrupole couplings", "method": {"name": "r²SCAN", "program": "dft", "known_error": "In our tests on 74 crystals, 83 quadrupole couplings of various elements lay typically 10% from the measured ones, and within 25% four times in five, though small ones can be far off."}, "notes": ["The gradients are for atoms at rest. Vzz is the tensor's principal value of largest size. A coupling is the size of eQVzz/h, for the isotope's tabulated quadrupole moment Q (Stone, IAEA, INDC(NDS)-0833, 2021). A site's number counts its element's sites in the structure's order.", "At La1, La2, La3 and C, a coarser mesh of k-points may change the gradient by up to a quarter, or by 0.04 × 10²¹ V/m² where it is small."], "caution": "Some of these results are doubtful; see the notes after them.", "values": {"sites": {"La1": {"Vzz_1e21_V_per_m2": -14.7, "asymmetry": 0.82, "isotope": "139La", "quadrupole_coupling_size_MHz": 73.3, "highest_NQR_line_MHz": 14.6}, "La2": {"Vzz_1e21_V_per_m2": -12.9, "asymmetry": 0.76, "isotope": "139La", "quadrupole_coupling_size_MHz": 64.2, "highest_NQR_line_MHz": 12.9}, "La3": {"Vzz_1e21_V_per_m2": -13.9, "asymmetry": 0.56, "isotope": "139La", "quadrupole_coupling_size_MHz": 69.4, "highest_NQR_line_MHz": 14.4}, "Cu": {"Vzz_1e21_V_per_m2": 3.61, "asymmetry": 0.31, "Vzz_axis": "at 48° to its shortest bond (to La)", "isotope": "63Cu", "quadrupole_coupling_size_MHz": 19.2, "highest_NQR_line_MHz": 9.74}, "C": {"Vzz_1e21_V_per_m2": 0.3, "asymmetry": 0.87}}}, "structure": {"cell": {"a": 6.831, "b": 7.332, "c": 12.463, "beta": 123.82}, "sites": [["La", "4e", 0.1177, 0.1987, 0.4417], ["La", "4e", 0.2437, 0.6838, 0.4374], ["La", "4e", 0.3647, 0.03, 0.2388], ["Cu", "4e", 0.2022, 0.0903, 0.7512], ["C", "2a", 0, 0, 0]], "relaxed_in": "r²SCAN", "starting_structure": "a calculated one from the Alexandria database"}, "ground_state": {"method": "r²SCAN", "program": "dft", "energy_above_hull_meV_per_atom": 26, "magnetic_order": "none"}, "notes_on_the_results": {"notes": ["By Löwdin's projections, Cu's d orbitals hold 9.67 electrons, and dxy + dx²−y² − (dxz + dyz)/2 − dz² is 0.00, with z along the axis of Vzz. These counts move charge from anions to cations, so they compare only between sites with like neighbours, and to about 0.03 electron. A positive imbalance makes Vzz more positive, but uneven p orbitals, which aren't counted, often outweigh it.", "Where the asymmetry is near 1, Vzz's sign and axis say little."]}, "run_times": {"this_property": ["r²SCAN single point with electric field gradients, 2 runs (18 atoms): 25 s (180 k-points) and 44 s (360 k-points) on 16 vCPUs (AMD EPYC).", "r²SCAN single point (18 atoms, 180 k-points): 45 s on 16 vCPUs (AMD EPYC).", "Together these used 30 vCPU-minutes."]}}